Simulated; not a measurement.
{"formula": "C18H32N8O6PtS4", "space_group": "P-1", "property": "relaxed structure and formation energy", "method": {"name": "r²SCAN+rVV10", "program": "dft", "known_error": "On molecular and organic crystals with hydrogen in our tests, none with a Hubbard U, it put 14 formation energies 0.1 eV per atom below their measured enthalpies, and made volumes 5% too small, on average. Its competing phases and elements may have used any of our builds. Put on one zero, their energies agreed within 0.13 meV per atom in nine of ten, but about one magnetic run in fifty ended in another state."}, "notes": ["The values with spin–orbit coupling rest on a further run, with no atom moved. All the others leave it out.", "The hull is built from a list of measured and predicted phases of these elements, in the same method. Most of those were relaxed by a learned potential and then loosely by DFT, which in a few left the potential's cell as it was.", "In our tests the cohesive energies of 22 transition metals missed by 0.4 eV per atom on average, and a compound carries its elements' errors in proportion.", "The formation energy leaves out zero-point energy, which matters with so much hydrogen, and in our tests those of compounds rich in N–H bonds lay 0.06 to 0.19 eV per atom below their measured enthalpies.", "The cohesive energy is relative to free atoms, and not to free molecules.", "An organic compound can lie far above the hull and still keep, since its bonds change only over high barriers.", "The groups are judged by their atoms' distances, and leave out bonds to metals.", "A label such as N1 counts that element's sites, in the structure's order.", "The formation energy is relative to N₂ molecules, H₂ molecules, fcc Pt, graphite, O₂ molecules and orthorhombic S₈.", "Our list of phases has no other structure of this formula, so none was compared."], "caution": "Some of these results are doubtful; see the notes after them.", "values": {"formation_energy_eV_per_atom": -0.277, "energy_above_hull_meV_per_atom": 190, "cohesive_energy_eV_per_atom": 4.44, "band_gap_eV": 1.51, "gap_is_direct": true, "least_direct_gap_eV": 1.51, "density_g_per_cm3": 1.94, "volume_Å3_per_atom": 9.68, "magnetic_order": "none", "formation_energy_with_spin_orbit_eV_per_atom": -0.276, "band_gap_with_spin_orbit_eV": 1.44, "least_direct_gap_with_spin_orbit_eV": 1.44, "covalent_groups_of_non_metals_per_formula_unit": {"C3H8N2S": 4, "C6O6": 1}, "dimensions_of_bonding": 0, "is_polar": false, "nearest_neighbours_Å": {"N–H": 1.01, "H–C": 1.09, "C–O": 1.23, "N–C": 1.33, "C–S": 1.73, "Pt–S": 2.33}, "neighbours": {"N1, N2, N3 and N4": "1 H at 1.01 to 1.03 Å and 2 C at 1.33 to 1.45 Å (C–N–C 123 to 125°)", "H1 and H9": "1 N at 1.02 to 1.03 Å, facing 1 O at 1.83 to 1.88 Å (N–H···O 152 to 157°)", "H2 and H14": "1 N at 1.01 to 1.02 Å, facing 1 O at 2.13 to 2.14 Å (N–H···O 135 to 145°)", "H3, H4, H5, H6, H7, H8, H10, H11, H12, H13, H15 and H16": "1 C at 1.09 to 1.10 Å", "Pt": "4 S at 2.33 Å [PtS₄ square]", "C1, C3, C5 and C8": "3 H at 1.09 to 1.10 Å and 1 N at 1.44 to 1.45 Å", "C2 and C4": "2 N at 1.33 to 1.34 Å (119° apart) and 1 S at 1.73 Å", "C6, C7 and C9": "1 O at 1.23 to 1.25 Å and 2 C at 1.47 to 1.48 Å", "O1, O2 and O3": "1 C at 1.23 to 1.25 Å", "S1 and S2": "1 C at 1.73 Å and 1 Pt at 2.33 Å (C–S–Pt 107 to 110°)"}, "lowest_mixture_of_other_formulas": [{"formula": "(NH4)2S", "space_group": "Fm-3m", "share_of_atoms": 0.319, "formation_energy_eV_per_atom": -0.377, "structure_is_from": "OQMD"}, {"formula": "(NH4)2CO3·H2O", "space_group": "Pnma", "share_of_atoms": 0.246, "formation_energy_eV_per_atom": -0.855, "structure_is_from": "OQMD"}, {"formula": "C", "share_of_atoms": 0.232}, {"formula": "NH4CH2O2N", "space_group": "Ibam", "share_of_atoms": 0.159, "formation_energy_eV_per_atom": -0.731, "structure_is_from": "the Materials Project"}, {"formula": "PtS2", "space_group": "P-3m1", "share_of_atoms": 0.043, "formation_energy_eV_per_atom": -0.444, "structure_is_from": "the Materials Project"}], "energy_above_that_mixture_meV_per_atom": 190}, "structure": {"cell": {"a": 8.609, "b": 9.301, "c": 9.563, "alpha": 90.3, "beta": 114.79, "gamma": 104.37}, "sites": [["N", "2i", 0.0994, 0.3721, 0.1016], ["N", "2i", 0.1183, 0.1503, 0.371], ["N", "2i", 0.2551, 0.4777, 0.9661], ["N", "2i", 0.4219, 0.1944, 0.4993], ["H", "2i", -0.0054, 0.2913, 0.1003], ["H", "2i", 0.0054, 0.1207, 0.2705], ["H", "2i", 0.03, 0.7701, 0.5428], ["H", "2i", 0.142, 0.1661, 0.5996], ["H", "2i", 0.1102, 0.477, 0.2963], ["H", "2i", 0.1771, 0.6029, 0.1809], ["H", "2i", 0.1972, 0.3393, 0.5299], ["H", "2i", 0.1983, 0.4881, 0.7305], ["H", "2i", 0.289, 0.5794, 0.0291], ["H", "2i", 0.3222, 0.5003, 0.2966], ["H", "2i", 0.3486, 0.3813, 0.829], ["H", "2i", 0.3137, 0.7958, 0.3692], ["H", "2i", 0.3551, 0.7107, 0.5433], ["H", "2i", 0.4129, 0.197, 0.6024], ["H", "2i", 0.4185, 0.58, 0.8666], ["H", "2i", 0.4103, 0.9073, 0.5512], ["Pt", "1a", 0, 0, 0], ["C", "2i", 0.1071, 0.2259, 0.4981], ["C", "2i", 0.146, 0.3603, 0.987], ["C", "2i", 0.1823, 0.4954, 0.2249], ["C", "2i", 0.271, 0.1479, 0.3688], ["C", "2i", 0.3075, 0.4809, 0.8405], ["C", "2i", 0.3385, 0.8757, 0.9225], ["C", "2i", 0.378, -0.0001, 0.8362], ["C", "2i", 0.4051, 0.8049, 0.4912], ["C", "2i", 0.4645, 0.8715, 0.0831], ["O", "2i", 0.1974, 0.7741, 0.8571], ["O", "2i", 0.2782, -0.0037, 0.6978], ["O", "2i", 0.4388, 0.7609, 0.1516], ["S", "2i", 0.0613, 0.1955, 0.8623], ["S", "2i", 0.2842, 0.0932, 0.202]], "relaxed_in": "r²SCAN+rVV10", "before_relaxation": {"source": "a measured one from the Crystallography Open Database", "space_group": "P-1", "cell": {"a": 8.674, "b": 9.39, "c": 9.551, "alpha": 90.06, "beta": 112.98, "gamma": 104.68}, "sites": [["N", "2i", 0.0957, 0.3713, 0.1015], ["N", "2i", 0.1053, 0.1409, 0.3666], ["N", "2i", 0.249, 0.4729, 0.9637], ["N", "2i", 0.4013, 0.1862, 0.4892], ["H", "2i", 0.0071, 0.3015, 0.1031], ["H", "2i", 0.0097, 0.0966, 0.2865], ["H", "2i", 0.0347, 0.7863, 0.5405], ["H", "2i", 0.1105, 0.1458, 0.5775], ["H", "2i", 0.1294, 0.4717, 0.3013], ["H", "2i", 0.1653, 0.585, 0.1853], ["H", "2i", 0.166, 0.3066, 0.5268], ["H", "2i", 0.2165, 0.4928, 0.7438], ["H", "2i", 0.2896, 0.5536, 0.0285], ["H", "2i", 0.3056, 0.4988, 0.2754], ["H", "2i", 0.3278, 0.3802, 0.8217], ["H", "2i", 0.3458, 0.7985, 0.3943], ["H", "2i", 0.3853, 0.7164, 0.5461], ["H", "2i", 0.391, 0.2119, 0.573], ["H", "2i", 0.4148, 0.555, 0.8636], ["H", "2i", 0.4292, 0.8933, 0.5585], ["Pt", "1a", 0, 0, 0], ["C", "2i", 0.0851, 0.2071, 0.4927], ["C", "2i", 0.1419, 0.3593, 0.9857], ["C", "2i", 0.181, 0.4915, 0.2261], ["C", "2i", 0.2574, 0.1414, 0.3615], ["C", "2i", 0.3069, 0.4754, 0.8377], ["C", "2i", 0.3407, 0.8779, 0.9212], ["C", "2i", 0.385, 0.0082, 0.8402], ["C", "2i", 0.4257, 0.8048, 0.5017], ["C", "2i", 0.4627, 0.8684, 0.0805], ["O", "2i", 0.2044, 0.7775, 0.8564], ["O", "2i", 0.2884, 0.009, 0.7078], ["O", "2i", 0.433, 0.7574, 0.1455], ["S", "2i", 0.0545, 0.1974, 0.8628], ["S", "2i", 0.2762, 0.0942, 0.1954]]}}, "measured": ["Measured at 120 K: a = 8.674 Å, b = 9.390 Å, c = 9.551 Å, α = 90.06°, β = 112.98° and γ = 104.68° (Fisher et al., CrystEngComm, 2008; COD 7202052). The relaxed volume is 2.9% smaller. In the measured cell, the relaxed fractional coordinates put every atom but H within 0.22 Å of its measured place, and every H within 0.35 Å. A measured place of H is often rough, above all where it was found with X-rays, which hardly see H and put it too near the atom that it is bonded to."], "notes_on_the_results": {"notes": ["DFT reaches this structure both by itself and after a learned potential has taken the relaxation's first steps. No distortion of lower symmetry was looked for, except any that an order of spins or orbitals brings, so the crystal may be unstable against one.", "The strongest bonds, judged by their lengths, form separate PtC₁₂N₈H₃₂S₄ and C₆O₆ groups, and the shortest contact between those is H–O at 1.83 Å. Between atoms other than H it is N–O at 2.77 Å.", "No moments survive from a start with parallel spins.", "The band gap is direct, at the zone-boundary point k = (0.5, 0, 0). The conduction bands are as low at the zone-boundary point k = (0.5, 0, −0.5), to within 0.01 eV. Here k is in the reciprocal axes of the conventional cell.", "In our tests on crystals of molecules, so narrow a gap in r²SCAN+rVV10 was typically 25 to 40% narrower than HSE06's."]}, "run_times": {"relaxation_and_ground_state": ["The learned potential PET-MAD, first guess at the structure, which DFT may not use (69 atoms): 55 s on 4 vCPUs (AMD EPYC).", "r²SCAN+rVV10 single point, 3 runs (69 atoms): from 15 s (12 k-points) to 18 s (18 k-points, spin-polarised) on 16 vCPUs, summing to 50 s.", "r²SCAN+rVV10 relaxation, 5 runs (69 atoms): from 12 s (18 k-points, 2 steps) to 69 s (18 k-points, 17 steps) on 16 vCPUs (AMD EPYC), summing to 3.0 min.", "r²SCAN+rVV10 single point with band energies, 3 runs (69 atoms, 18 k-points): from 16 s (bands at 15 k-points) to 41 s (bands at 92 k-points) on 16 vCPUs (AMD EPYC), summing to 88 s.", "r²SCAN+rVV10+SOC single point with band energies (69 atoms, 12 k-points, bands at 14 k-points): 18 s on 16 vCPUs (AMD EPYC).", "Together these used 92 vCPU-minutes."]}}